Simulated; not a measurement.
{"formula": "LaCuMgS3", "space_group": "P2_1/m", "property": "electric field gradients and quadrupole couplings", "method": {"name": "r²SCAN", "program": "dft", "known_error": "In our tests on 74 crystals, 83 quadrupole couplings of various elements lay typically 10% from the measured ones, and within 25% four times in five, though small ones can be far off."}, "notes": ["The gradients are for atoms at rest. Vzz is the tensor's principal value of largest size. A coupling is the size of eQVzz/h, for the isotope's tabulated quadrupole moment Q (Stone, IAEA, INDC(NDS)-0833, 2021). A site's number counts its element's sites in the structure's order.", "The remaining notes are on the crystal's structure and ground state.", "r²SCAN puts Cu's and Ag's filled d levels too high, so such a compound's gap is typically 0.6 to 1.1 eV too narrow, and can close."], "structure": {"cell": {"a": 7.75, "b": 3.856, "c": 8.383, "beta": 103.92}, "sites": [["La", "2e", 0.1933, 0.25, 0.2411], ["Cu", "2e", 0.0847, 0.25, 0.585], ["Mg", "2e", 0.662, 0.25, 0.1538], ["S", "2e", 0.1021, 0.25, 0.8639], ["S", "2e", 0.5645, 0.25, 0.8417], ["S", "2e", 0.7679, 0.25, 0.4789]], "relaxed_in": "r²SCAN", "starting_structure": "a calculated one from the Alexandria database"}, "values": {"sites": {"La": {"Vzz_1e21_V_per_m2": 6.87, "asymmetry": 0.6, "isotope": "139La", "quadrupole_coupling_size_MHz": 34.2, "highest_NQR_line_MHz": 7.06}, "Cu": {"Vzz_1e21_V_per_m2": 0.73, "asymmetry": 0.22, "Vzz_axis": "towards a neighbouring S", "isotope": "63Cu", "quadrupole_coupling_size_MHz": 3.9, "highest_NQR_line_MHz": 1.96}, "Mg": {"Vzz_1e21_V_per_m2": -0.57, "asymmetry": 0.39, "isotope": "25Mg", "quadrupole_coupling_size_MHz": 2.75, "highest_NQR_line_MHz": 0.802}, "S1": {"Vzz_1e21_V_per_m2": 2.75, "asymmetry": 0.24, "isotope": "33S", "quadrupole_coupling_size_MHz": 4.61, "highest_NQR_line_MHz": 2.33}, "S2": {"Vzz_1e21_V_per_m2": -2.0, "asymmetry": 0.28, "isotope": "33S", "quadrupole_coupling_size_MHz": 3.35, "highest_NQR_line_MHz": 1.7}, "S3": {"Vzz_1e21_V_per_m2": -3.69, "asymmetry": 0.57, "isotope": "33S", "quadrupole_coupling_size_MHz": 6.19, "highest_NQR_line_MHz": 3.26}}}, "ground_state": {"method": "r²SCAN", "program": "dft", "energy_above_hull_meV_per_atom": 38, "magnetic_order": "none"}, "notes_on_the_results": {"notes": ["By Löwdin's projections, Cu's d orbitals hold 9.78 electrons, and dxy + dx²−y² − (dxz + dyz)/2 − dz² is +0.03, with z along the axis of Vzz. These counts move charge from anions to cations, so they compare only between sites with like neighbours, and to about 0.03 electron. A positive imbalance makes Vzz more positive, but uneven p orbitals, which aren't counted, often outweigh it."]}, "run_times": {"this_property": ["r²SCAN single point with electric field gradients (12 atoms, 160 k-points): 17 s on 4 vCPUs (AMD EPYC).", "r²SCAN single point (12 atoms, 160 k-points): 22 s on 4 vCPUs (AMD EPYC).", "Together these used 2.6 vCPU-minutes."]}}